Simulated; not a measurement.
{"formula": "BaGdO2", "space_group": "R-3m", "property": "surface energy and work function", "of": {"face": "(0 0 0 1)", "termination": "half a plane of Ba, with O at 1.95 Å beneath it as cut"}, "method": {"name": "r²SCAN on a slab", "program": "dft", "known_error": "In our r²SCAN tests on four faces of Fe and Ni, work functions were 0.25 to 1.0 eV too low, and Fe's mean surface energy matched measurement; other magnets' are untested."}, "notes": ["The slab was started in the crystal's magnetic order, and no other was tried at the face.", "The surface stress is rough: in our test on one face of a metal, it went from 0.8 to 1.9 N/m with the mesh and the thickness.", "The moments are sizes, for each element's outermost atoms, however deep those lie. Each is within a sphere whose radius is about 0.4 of its atom's shortest bond, so a change in that bond at the face changes the value by that alone.", "The cut leaves half of one plane on each side, and a face that ends in a whole plane can have very different values.", "The cut breaks 27.0 Ba–O (2.84 Å) bonds per nm², for the two new faces together.", "The slab is bare and stoichiometric. A learned potential (PET-OMat, with Tb for Gd) chose its cut and starting positions, from which r²SCAN relaxed it. A reconstruction may have been missed, and no other thickness was tried.", "The remaining notes are on the crystal's structure and ground state.", "Without a U, r²SCAN can turn an insulating oxide or halide with moments into a metal.", "r²SCAN can choose the wrong magnetic order in a metal."], "values": {"surface_energy_J_per_m2": 0.64, "work_function_eV": 2.76, "tensile_surface_stress_averaged_over_directions_N_per_m": 0.8, "outer_atoms_move_out_from_slab_middle_A": {"Ba": -0.14}, "moment_within_spheres_of_topmost_atoms_μB": {"Gd": 6.88}, "their_moment_within_spheres_in_the_crystal_μB": {"Gd": 6.89}}, "structure": {"cell": {"a": 3.581, "c": 18.751}, "sites": [["Ba", "3a", 0, 0, 0], ["Gd", "3b", 0, 0, 0.5], ["O", "6c", 0, 0, 0.2296]], "relaxed_in": "r²SCAN", "starting_structure": "a calculated one from the Alexandria database", "slab": {"atoms": 16, "thickness_A": 12.5, "surface_cell": {"a": 3.58, "b": 6.2, "gamma": 90.0}}}, "ground_state": {"method": "r²SCAN", "program": "dft", "energy_above_hull_meV_per_atom": 90, "magnetic_order": "antiferromagnetic"}, "run_times": {"this_property": ["The learned potential PET-OMat, first guess at the structure, which DFT may not use (8 atoms): 14 s on 4 vCPUs (Intel Xeon).", "The learned potential PET-OMat, screening and relaxations of candidate slabs, 3 runs (at most 96 atoms): from 35 s (1 face) to 3.5 min (13 faces) on 16 vCPUs, summing to 5.5 min.", "r²SCAN relaxation in a fixed cell (32 atoms, 30 k-points, spin-polarised, cell with vacuum, 8 steps): 6.5 min on 16 vCPUs (AMD EPYC).", "r²SCAN single point, 2 runs (spin-polarised): 5 s (16 atoms, 768 k-points) and 12 s (32 atoms, 64 k-points, cell with vacuum) on one H100 GPU.", "r²SCAN single point, 2 runs (8 atoms, 1,584 k-points, spin-polarised): 59 to 91 s each on 4 vCPUs.", "r²SCAN relaxation in a fixed cell, 2 runs (spin-polarised, cell with vacuum): 2.1 min (16 atoms, 66 k-points, 6 steps) and 11 min (32 atoms, 36 k-points, 7 steps) on 16 vCPUs.", "r²SCAN single point, 2 runs (spin-polarised, cell with vacuum): 2.6 min (16 atoms, 144 k-points) and 15 min (32 atoms, 72 k-points) on 16 vCPUs.", "Together these used 12 vCPU-hours and 16 s of an H100.", "These runs were for 3 cuts of its faces together."]}}